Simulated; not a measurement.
{"subject": "a clean grain boundary", "material": "Sn (β-tin)", "boundary": "(102)[010] symmetric tilt boundary", "method": "Plane-wave PAW DFT in our DFT code, at 0 K, without vibrations or spin–orbit coupling. The cell is a periodic bicrystal of 76 atoms, with two equivalent boundaries about 15 Å apart. r²SCAN relaxed its atoms (to 0.01 eV/Å, from a shaken start in place of the program's test for saddles) and its third vector, with the other two held at r²SCAN's bulk lattice. The boundary's energy is the bicrystal's excess over the perfect crystal, on the same k-points in the plane. The work of separation is the energy to part one boundary into two faces in the same repeat, so it has no plastic work and no larger reconstruction. The faces are as the cut leaves them, and may keep part of the boundary. r²SCAN relaxed the faces on a coarser mesh, and their energy is on the bicrystal's. The values in PBEsol and RPBE are single points on r²SCAN's structures, scaled evenly to each method's own bulk volume. The bicrystal's mesh has 64 k-points, a Gaussian smearing of 0.15 eV is extrapolated to none, and the smooth cutoff's middle is 450 eV in r²SCAN, 450 eV in PBEsol and 450 eV in RPBE. The search for lower electronic states was on for these energies.", "search": "Potentials only proposed the structures. 18,498 trials, many with annealing, varied the grains' slide and the boundary's number of atoms, in repeats of up to 2 coincidence cells. Most ran on the learned potential NEP89, and the learned potential PET-MAD ranked the best. The first two searches, which were independent, did not end on the same energy. r²SCAN relaxed 5 candidates, and this is the lowest that ended soundly, or the simplest within 0.003 J/m² plus 0.7% of it. The cut is the weakest that the potential found among 46 flat and wavy ones, with the two weakest compared in r²SCAN.", "lab_check": "This sort missed its lab check, of clean boundaries in metals. The median of three of our higher-energy boundaries stood for a polycrystal. The energies were measured hot, and ours are at 0 K. Works of separation are unchecked.", "our_tests": "These are of samples from all our crystals. Of 62 boundaries searched again, about three times as long and from other seeds, 4 fell by 3 to 5% in energy and no other by over 1%. In 30, grains 1.7 times as thick changed the energy by 1.3% on average (at most 6.5%), and the excess volume by 0.03 Å (10% of its mean). Relaxing 13 again, with no symmetry and the program's own tolerances and test for saddles, left 12 within 0.5%, while one grain of the other transformed. On six, VASP's r²SCAN was within 3% of our DFT code's in the work of separation, and in the energy within 4%, or 0.003 J/m² for a twin of 0.02.", "doubts": ["In our r²SCAN single points α-tin lies about 0.12 eV an atom below β-tin, and the simple hexagonal form only 0.006 above, so open or wide cores may be favoured.", "Some of these results are doubtful; see the notes after them."], "geometry": {"relation": "The upper grain is the lower one turned by 180° about the boundary's normal.", "disorientation_deg": 30, "lower_grain's_directions": {"x": "[010]", "y": "[-201]"}, "r²SCAN_lattice_constants_A": [5.883, 5.883, 3.189], "in_series": ["symmetric tilt about [010], at 30° (the tilt angle, which is 0° on (001))", "twins by 180° about the boundary's normal"]}, "boundary_energy_J_m2": {"r²SCAN": 0.225, "PBEsol": 0.297, "RPBE": 0.184}, "work_of_separation_J_m2": {"r²SCAN": 0.69, "PBEsol": 0.8, "RPBE": 0.39}, "agreement": "The methods agree on the sign of the boundary's energy, and span 50% of r²SCAN's value. The methods agree on the sign of the work of separation, and span 59% of r²SCAN's value.", "r²SCAN_plain_faces": {"about": "r²SCAN relaxed the perfect crystal's slab, 14 Å thick or more and in its smallest repeat, at the flat cut on this plane that the potential found weakest. Where the grains' planes differ, it's the mean of their two slabs. The work to those faces is the work of that cleaving less the boundary's energy.", "work_of_cleaving_the_perfect_crystal_J_m2": 0.9, "work_of_separation_to_those_faces_J_m2": 0.68}, "r²SCAN_form": {"about": "A bond joins atoms within 4.12 Å. An atom is disturbed if its nearest shells, of twelve or more atoms, lie, as a root mean square, over a tenth of the shortest bond from their places in either grain. A hole's radius is the distance from its middle to the nearest nucleus. Counts are for one boundary.", "excess_volume_A3_per_A2": 0.38, "repeat_in_coincidence_cells": 1, "repeat's_area_A2": 71.7, "the_boundary's_plane_is": "a glide plane", "disturbed_atoms_per_nm2": 25.1, "net_bonds_missing_per_nm2": 11.2, "bonds_cut_in_separation_per_nm2": 33.5, "shortest_distances_A": {"bicrystal": {"Sn–Sn": 2.95}, "bulk": {"Sn–Sn": 3.05}}, "roomiest_hole's_radius_A": {"bicrystal": 2.73, "bulk": 2.27}}, "r²SCAN_sites": {"about": "The 12 most disturbed of the boundary's unlike sites, and then the bulk's.", "columns": ["element", "height_over_the_boundary_A", "in_each_repeat", "bonds", "shortest_bond_A", "mean_bond_A", "voronoi_volume_A3", "bader_charge_e"], "rows": [["Sn", 1.36, 2, 10, 3.01, 3.45, 29.2, 0.0], ["Sn", 0.28, 2, 9, 2.95, 3.31, 27.1, 0.0], ["Sn", 0.43, 2, 9, 3.01, 3.48, 30.8, 0.02], ["Sn", 1.8, 2, 7, 2.95, 3.22, 31.4, -0.02], ["Sn", 1.62, 2, 9, 2.96, 3.37, 28.7, -0.02], ["Sn", 2.65, 2, 10, 2.98, 3.36, 27.2, 0.01], ["Sn", 2.47, 2, 8, 3.06, 3.3, 30.4, 0.01], ["Sn", 3.33, 2, 10, 3.0, 3.47, 29.3, 0.03], ["Sn", 3.13, 2, 10, 2.98, 3.43, 27.6, -0.03], ["Sn", 4.08, 2, 10, 3.04, 3.36, 27.6, -0.01], ["Sn", 5.76, 2, 10, 3.0, 3.39, 27.4, 0.0], ["Sn", 4.12, 2, 10, 3.01, 3.37, 27.6, 0.01], ["Sn", "bulk", null, 10, 3.05, 3.37, 27.6, 0.0]]}, "r²SCAN_other_forms": [{"repeat_in_coincidence_cells": 2, "boundary_energy_J_m2": 0.231, "excess_volume_A3_per_A2": 0.37}, {"repeat_in_coincidence_cells": 1, "boundary_energy_J_m2": 0.249, "excess_volume_A3_per_A2": 0.48}], "r²SCAN_structure": {"about": "The relaxed bicrystal, in Cartesian Å. One boundary lies at z = 15.00, and the other at about 0.", "cell": [[5.883, 0.0, 0.0], [0.0, 12.191, 0.0], [0.0, 0.0, 30.005]], "atoms": ["Sn 2.94 9.86 0.28", "Sn 0.00 0.88 0.43", "Sn 0.00 3.74 1.36", "Sn 2.94 4.37 1.62", "Sn 2.94 7.33 1.80", "Sn 0.00 7.81 2.47", "Sn 0.00 11.00 2.65", "Sn 2.94 11.00 3.13", "Sn 2.94 1.81 3.33", "Sn 0.00 2.02 4.08", "Sn 0.00 5.17 4.12", "Sn 2.94 8.39 4.69", "Sn 2.94 5.30 4.74", "Sn 0.00 8.52 5.46", "Sn 0.00 11.55 5.76", "Sn 2.94 11.80 6.28", "Sn 2.94 2.66 6.32", "Sn 0.00 3.00 7.04", "Sn 0.00 6.05 7.20", "Sn 2.94 6.15 7.80", "Sn 2.94 9.19 7.96", "Sn 0.00 9.53 8.68", "Sn 0.00 0.39 8.72", "Sn 2.94 0.64 9.25", "Sn 2.94 3.67 9.54", "Sn 0.00 6.89 10.26", "Sn 0.00 3.80 10.32", "Sn 2.94 7.03 10.88", "Sn 2.94 10.17 10.92", "Sn 0.00 10.38 11.67", "Sn 0.00 1.19 11.88", "Sn 2.94 1.19 12.35", "Sn 2.94 4.38 12.53", "Sn 0.00 4.86 13.20", "Sn 0.00 7.82 13.39", "Sn 2.94 8.45 13.64", "Sn 2.94 11.31 14.57", "Sn 0.00 2.33 14.72", "Sn 2.94 2.33 15.28", "Sn 0.00 11.31 15.43", "Sn 0.00 8.45 16.36", "Sn 2.94 7.82 16.62", "Sn 2.94 4.86 16.81", "Sn 0.00 4.38 17.48", "Sn 0.00 1.19 17.66", "Sn 2.94 1.19 18.13", "Sn 2.94 10.38 18.33", "Sn 0.00 10.17 19.09", "Sn 0.00 7.03 19.12", "Sn 2.94 3.80 19.69", "Sn 2.94 6.89 19.74", "Sn 0.00 3.67 20.47", "Sn 0.00 0.64 20.76", "Sn 2.94 0.39 21.28", "Sn 2.94 9.53 21.32", "Sn 0.00 9.19 22.04", "Sn 0.00 6.15 22.21", "Sn 2.94 6.05 22.80", "Sn 2.94 3.00 22.97", "Sn 0.00 2.66 23.68", "Sn 0.00 11.80 23.73", "Sn 2.94 11.55 24.25", "Sn 2.94 8.52 24.54", "Sn 0.00 5.30 25.26", "Sn 0.00 8.39 25.32", "Sn 2.94 5.17 25.89", "Sn 2.94 2.02 25.92", "Sn 0.00 1.81 26.67", "Sn 0.00 11.00 26.88", "Sn 2.94 11.00 27.35", "Sn 2.94 7.81 27.53", "Sn 0.00 7.33 28.20", "Sn 0.00 4.37 28.39", "Sn 2.94 3.74 28.65", "Sn 2.94 0.88 29.57", "Sn 0.00 9.86 29.72"]}, "notes_on_the_results": {"doubts": ["Few or none of the search's random starts led straight to this form, so a lower one may well exist.", "The grains are distorted even in their middles (an atom's neighbours lie up to 0.18 Å from their places), so the two boundaries interact. ", "Its other forms may differ from it only in their grains' thickness.", "So small an energy is sensitive to the k-points. "]}, "run_times": ["search for the boundary's low forms, on the learned potential NEP89 (in LAMMPS) and the learned potential PET-MAD, 6 runs: 730 to 1,031 s each on 16 vCPUs (AMD EPYC, Intel Xeon).", "r²SCAN relaxation of the bulk, in our DFT code (2 atoms): 117 s on 16 vCPUs (AMD EPYC).", "r²SCAN relaxation of one form of the boundary, with single points of it and of the perfect crystal, in our DFT code, 3 runs (72 to 76 atoms): 747 to 949 s each on 16 vCPUs (Intel Xeon, Intel Xeon 6975P-C).", "r²SCAN relaxation of one form of the boundary, with single points of it and of the perfect crystal, in our DFT code (154 atoms): 844 s on 32 vCPUs (AMD EPYC).", "r²SCAN relaxation of one form of the boundary, with single points of it and of the perfect crystal, in our DFT code (72 atoms): 36 s on one H100.", "r²SCAN single points of the bicrystal and the perfect crystal, in our DFT code, 3 runs (76 to 154 atoms): 27 to 44 s each on one H100.", "search for the weakest cut, on the learned potential PET-MAD (76 atoms): 77 s on 16 vCPUs (AMD EPYC).", "r²SCAN relaxation and single point of the cleaved cell, in our DFT code, 3 runs (38 to 76 atoms): 24 to 36 s each on one H100.", "PBEsol relaxation of the bulk, in our DFT code (2 atoms): 77 s on 16 vCPUs (AMD EPYC).", "PBEsol single points of the bicrystal and the perfect crystal, in our DFT code (76 atoms): 23 s on one H100.", "PBEsol single point of the cleaved cell, in our DFT code (76 atoms): 20 s on one H100.", "RPBE relaxation of the bulk, in our DFT code (2 atoms): 103 s on 16 vCPUs (AMD EPYC).", "RPBE single points of the bicrystal and the perfect crystal, in our DFT code (76 atoms): 23 s on one H100.", "RPBE single point of the cleaved cell, in our DFT code (76 atoms): 18 s on one H100.", "search for the perfect crystal's weakest flat cut, on the learned potential PET-MAD (38 atoms): 37 s on 8 vCPUs (AMD EPYC)."]}